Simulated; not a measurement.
{"formula": "GdAuSe2", "space_group": "P-42_1m", "property": "refractive index and optical absorption", "method": {"name": "r²SCAN by independent particles, moved to HSE06's gap, without excitons, local fields, phonons or spin–orbit coupling", "program": "dft", "known_error": "We have no test on magnets, and in our tests on 54 other crystals with direct gaps over 1.2 eV, it missed the refractive index measured below the gap by 3% on average."}, "notes": ["In a magnet one shift for all transitions is crude, and those within an ion's own shell, which colour many such crystals, are missing. If p, d or f levels of Au form a band edge, spin–orbit coupling mixes them, which can brighten a weak or forbidden transition, though not one that parity forbids, and can shrink the spread between polarisations. r²SCAN misplaces the f levels of Gd, so the transitions from or to them are unreliable.", "The onsets share the error of HSE06's gap. In our tests on 150 semiconductors to which it gave 1 to 4 eV, HSE06 missed the measured gap by 0.3 eV on average, and was up to about 1 eV too narrow in ionic ones.", "The remaining notes are on the crystal's structure and ground state.", "r²SCAN can choose the wrong magnetic order, or give one to a crystal that really has none."], "caution": "Some of these results are doubtful; see the notes after them.", "values": {"refractive_index_at_long_wavelengths": 3.08, "electronic_permittivity": 9.47, "refractive_index_at_589_nm": 3.56, "refractive_index_at_589_nm_by_polarisation": {"across c": 3.6, "along c": 3.47}, "birefringence_at_long_wavelengths": 0.194, "birefringence_at_589_nm": 0.142, "abbe_number": null, "onset_of_direct_absorption_at_1_per_μm_eV": 1.36, "onset_above_band_gap_eV": 0.26, "onset_of_direct_absorption_at_10_per_μm_eV": 2.39, "direct_absorption_at_589_nm_per_μm": 5.8, "efficiency_of_an_ideal_solar_cell_0.5_μm_thick_by_direct_absorption_percent": 25.2}, "structure": {"cell": {"a": 6.609, "c": 4.517}, "sites": [["Gd", "2c", 0, 0.5, 0.1935], ["Au", "2a", 0, 0, 0], ["Se", "4e", 0.2001, 0.7001, 0.7149]], "relaxed_in": "r²SCAN", "starting_structure": "a calculated one from the Alexandria database"}, "ground_state": {"method": "r²SCAN", "program": "dft", "energy_above_hull_meV_per_atom": 83, "magnetic_order": "antiferromagnetic"}, "notes_on_the_results": {"notes": ["Every transition is moved up by 0.48 eV, which makes the least direct gap 1.10 eV, as in HSE06. That is also its band gap.", "The transition across r²SCAN's least direct gap is weak: its Kane energy 2|p|²/m is 0.18 eV, as a mean over polarisations (0.27 across c and 0.00 along c). That is summed over the 2 transitions within about 0.03 eV of the lowest. The first transition at that point whose mean Kane energy is 1 eV or more lies 0.22 eV higher.", "Some polarisation reaches 1 per μm at 1.33 eV, and at 1.56 eV all of them do, a spread of 0.23 eV. By axis, it is first reached at 1.34 eV across c and 1.56 eV along c.", "Up to 8 eV, the mean ε₂, smoothed by 0.1 eV, has a peak of 12 at 4.1 eV.", "Light of 589 nm lies above the direct gap, so the index there is the real part of a complex one, which we haven't tested and which can change fast with the wavelength. The mean index rises by 0.4369 from 656 to 486 nm, for an Abbe number of 5.9, which doesn't count, since the crystal absorbs at or near those wavelengths.", "Sunlight (AM1.5G) offers 44.2 mA/cm² above the band gap of 1.10 eV, of which a film 500 nm thick on a mirror, with no reflection at its front, absorbs 34.2. With only the radiative loss of a perfect absorber with that gap, a film's efficiency would be 25.2%.", "The remaining notes are on the crystal's structure and ground state.", "Another structure of this formula, one built by analogy with a form of GdCuSe₂, in space group Pbcm, lies 18 meV per atom below the crystal.", "At its size, the gap in r²SCAN is typically 20 to 40% too narrow, by our tests, and can be under half the real one."]}, "run_times": {"this_property": ["HSE06 single point with band energies, 2 runs (16 atoms, 3×3×3 k-mesh, bands at 5 k-points, spin-polarised): 2.0 to 3.0 min each on 16 vCPUs (Intel Xeon).", "PBEsol+U single point, 2 runs (16 atoms, 2×2×2 k-mesh, spin-polarised): 6 to 7 s each on 4 vCPUs (AMD EPYC).", "PBEsol+U search for the lowest filling of the orbitals (16 atoms, 2×2×2 k-mesh, spin-polarised, light settings): 28 s on 4 vCPUs (AMD EPYC).", "r²SCAN single point with independent-particle optics (16 atoms, 96 k-points, 48-point k-mesh for the optics, 259 bands, k·p interpolation between the k-points, spin-polarised): 2.8 min on 16 vCPUs (Intel Xeon).", "r²SCAN single point with independent-particle optics (16 atoms, 96 k-points, 1 k-point for the optics, 72 empty bands, spin-polarised): 75 s on 16 vCPUs (Intel Xeon).", "Together these used 2.4 vCPU-hours."]}}